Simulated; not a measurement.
{"molecule": "Mn(allyl)", "what": "The cross section and rate for the ionisation of (allyl)manganese by electrons, with its polarisability, in the gas", "formula": "C3H5Mn", "ligands": {"allyl": "allyl"}, "about": "Each species is calculated as one molecule in vacuum, in its lowest form found. Molecules are chosen to fill series, and some have never been made.", "series": ["The ions of M(allyl), in the gas", "The ions of MnX, in the gas"], "method": {"structure": "The lowest form found of the neutral, a septet, from starts that the learned potential OrbMol-v2 proposed. It was relaxed in ωB97X-D3(BJ), in PySCF.", "cross_section": "The binary-encounter-Bethe (BEB) model of Kim and Rudd (Phys. Rev. A 50, 3954), a formula with no fitted constant, on the binding and kinetic energies of Hartree–Fock orbitals from PySCF 2.15.1. Those are in def2-TZVP. The level with the largest share (99%) of the orbital that ωB97X-D3(BJ)'s ion lacks is moved to ωB97M-V's vertical ionisation energy, as is any that lies above that, and the others keep Hartree–Fock's energies, which are often too deep. The rates depend strongly on those levels, so they're rougher than the peak. It's the total over all the ions that a collision gives, but leaves out excitation followed by autoionisation. Orbitals of like energies are listed together. Atoms beyond Ne have that basis uncontracted, and SBKJC core potentials, after Huo and Kim (Chem. Phys. Lett. 319, 576). Ionisation from those cores is left out.", "on_G₀W₀'s_levels": "The same sum, on ωB97X-D3(BJ)'s orbitals in that basis, with their binding energies from PySCF's G₀W₀ (density-fitted, by analytic continuation), and with no level moved. Each estimates a band of the photoelectron spectrum, without spin–orbit coupling, though beyond about 20 eV a real band often breaks up into satellites. Levels that DFT puts deeper than 40 eV only keep DFT's energies, and are marked so. A level's make-up is Löwdin's, in the free atoms' orbitals. Each spin has levels of its own, which only roughly stand for the ion's multiplets.", "dipole_and_polarisability": "ωB97M-V without its VV10 term, in PySCF, with all electrons in x2c-TZVPPall and diffuse functions. The polarisability is the electronic part alone, from the dipole in small static fields."}, "checks_against_measurements": ["On 1 measured peak cross section of a transition metal's compound, BEB on Hartree–Fock's levels is off by 0.30 Å² (2.0%), but that is too few to judge. BEB on G₀W₀'s levels is off by 9.7%.", "The rates, and the cross sections away from the peak, aren't checked.", "On 23 measured first photoelectron bands of transition metals' compounds (mostly closed shells), G₀W₀ is off by a mean of 0.25 eV (2.6%) and at most 0.7 eV, which passes the limit of 5% that was set beforehand. Their deeper levels aren't checked.", "On 16 measured polarisabilities (of hydrides, halides, three metallocenes and OsO4), ωB97M-V is off by a mean of 0.31 Å³ (3.6%), which passes the limit of 6% that was set beforehand, as do its trends. It had no case like this one, so this counts as unchecked."], "vertical_ionisation_energy_eV": {"ωB97M-V": 6.81, "PBE0-D3(BJ)": 6.93, "r²SCAN-D4": 7.07, "B2GP-PLYP-D3(BJ)": 6.93, "CCSD(T)": 7.07}, "Hartree–Fock_orbitals_[binding_eV,kinetic_eV,electrons]": [[7.0, 13.9, 1, "moved to the ionisation energy"], [7.3, 30.9, 1], [8.3, 30.3, 1], [12.5, 27.1, 1], [12.9, 28.8, 1], [13.9, 38.3, 1], [14.0, 28.9, 1], [14.3, 38.1, 1], [14.4, 31.7, 1], [15.9, 49.4, 1], [16.0, 31.6, 1], [16.4, 134.7, 1], [17.0, 162.2, 4], [17.7, 27.6, 1], [18.1, 64.4, 1], [20.7, 32.8, 2], [24.9, 38.2, 2], [29.5, 39.3, 2], [60.3, 92.2, 3], [74.9, 94.7, 3], [99.3, 50.3, 1], [111.5, 51.2, 1], [305.4, 435.9, 6]], "BEB_cross_section_Å²": {"8 eV": 0.423, "10 eV": 1.41, "12 eV": 2.27, "15 eV": 3.5, "20 eV": 5.7, "30 eV": 8.74, "50 eV": 11.0, "70 eV": 11.3, "100 eV": 10.9, "200 eV": 8.66, "500 eV": 5.18, "1000 eV": 3.18}, "its_peak": {"eV": 68, "Å²": 11.3}, "BEB_rate_coefficient_for_Maxwellian_electrons_m³_per_s": {"kT = 2 eV": {"value": 1.4e-15, "with_the_methods'_highest_and_lowest_ionisation_energies": [1.3e-15, 1.4e-15]}, "kT = 3 eV": {"value": 6.5e-15, "with_the_methods'_highest_and_lowest_ionisation_energies": [6e-15, 6.5e-15]}, "kT = 5 eV": {"value": 2.7e-14, "with_the_methods'_highest_and_lowest_ionisation_energies": [2.5e-14, 2.7e-14]}, "kT = 10 eV": {"value": 1e-13, "with_the_methods'_highest_and_lowest_ionisation_energies": [9.7e-14, 1e-13]}}, "on_G₀W₀'s_levels": {"G₀W₀_levels_[binding_eV,kinetic_eV,electrons,make-up]": [[7.0, 16.3, 1, "80% Mn 4s"], [7.5, 42.7, 1, "87% C 2p"], [8.0, 40.4, 1, "82% C 2p"], [11.7, 29.0, 1, "79% C 2p"], [11.7, 119.3, 1, "60% Mn 3d, 32% C 2p"], [12.2, 132.6, 1, "70% Mn 3d, 20% C 2p"], [12.4, 59.0, 1, "49% C 2p, 26% H 1s"], [12.5, 165.3, 2, "94% Mn 3d"], [12.7, 150.6, 1, "84% Mn 3d"], [13.0, 29.2, 1, "63% C 2p, 32% H 1s"], [13.4, 33.0, 1, "66% C 2p, 31% H 1s"], [13.5, 73.7, 1, "46% C 2p, 36% Mn 3d"], [13.6, 60.3, 1, "52% C 2p, 24% H 1s"], [14.7, 31.7, 1, "70% C 2p, 25% H 1s"], [14.8, 35.0, 1, "68% C 2p, 24% H 1s"], [16.2, 28.2, 1, "64% C 2p, 27% H 1s"], [16.4, 31.9, 1, "61% C 2p, 27% H 1s"], [18.6, 32.6, 2, "38% C 2p, 33% H 1s"], [21.6, 38.9, 2, "48% C 2s, 25% C 2p"], [25.2, 39.9, 2, "67% C 2s"], [55.4, 92.2, 3, "100% Mn 3p", "DFT's"], [62.0, 94.2, 3, "100% Mn 3p", "DFT's"], [88.3, 50.2, 1, "99% Mn 3s", "DFT's"], [94.4, 51.0, 1, "99% Mn 3s", "DFT's"], [279.5, 435.5, 6, "99% C 1s", "DFT's"]], "BEB_cross_section_Å²": {"8 eV": 0.279, "10 eV": 1.14, "12 eV": 1.9, "15 eV": 3.35, "20 eV": 5.86, "30 eV": 9.3, "50 eV": 11.9, "70 eV": 12.4, "100 eV": 12.0, "200 eV": 9.66, "500 eV": 5.83, "1000 eV": 3.59}, "its_peak": {"eV": 72, "Å²": 12.4}, "BEB_rate_coefficient_for_Maxwellian_electrons_m³_per_s": {"kT = 2 eV": 1.2e-15, "kT = 3 eV": 5.8e-15, "kT = 5 eV": 2.6e-14, "kT = 10 eV": 1e-13}, "agreement": "Its first level, at 7.04 eV, is 3% above ωB97M-V's vertical ionisation energy. Its peak is 9% above that on Hartree–Fock's levels, and its rate at kT = 3 eV is 10% below theirs."}, "in_ωB97M-V": {"dipole_moment_D": 0.52, "mean_polarisability_Å³": 13.0}, "atoms_in_ωB97X-D3(BJ)_Å": "Mn 0.000 0.000 0.000; C 1.849 1.258 -0.556; C 1.293 1.814 0.602; C 0.995 1.095 1.765; H 2.529 0.410 -0.463; H 1.974 1.863 -1.444; H 0.815 2.788 0.494; H 1.614 0.235 2.030; H 0.491 1.581 2.590", "run_times": ["ωB97X-D3(BJ) relaxations of a neutral species, with its vibrations, and its single points in four functionals and with spin–orbit coupling, and its ions at that structure, its Hartree–Fock orbitals and its dipole in small fields, in PySCF (9 atoms): 892 s on 4 vCPUs (AMD EPYC).", "ωB97X-D3(BJ) single points of a neutral and its cation, with the neutral's Hartree–Fock orbitals and G0W0 levels, in PySCF (9 atoms): 74 s on 4 vCPUs (AMD EPYC)."]}